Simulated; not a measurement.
{"property": "XPS core-level shifts at a defect", "host": "hexagonal La₂O₃", "formula": "La2O3", "space_group": "P-3m1", "defect": "Hf on a site of La next to a vacancy of La", "symbol": "Hf_La–v_La(0)", "charge": 0, "series": ["Core-level shifts of Hf in hexagonal La₂O₃", "Core-level shifts of the host's atoms around a guest on a site of La next to a vacancy of La in hexagonal La₂O₃"], "method": "Every value is calculated by DFT, and not measured, in the plane-wave PAW program VASP 6.6.1. The cell has 120 sites, on a lattice from r²SCAN in our DFT code, with one mean-value k-point, a cutoff of 410 eV and the PAW files Hf_sv_GW, La and O. The start is the lowest state of this charge in an earlier search of many sites, shapes and spins, in r²SCAN and HSE06. Its relaxation is in the meta-GGA r²SCAN, as a closed shell. That state's bonds, charges and core levels are used to choose at most three atoms, within 5.5 Å of the defect. On that structure, r²SCAN, the screened hybrid HSE06 and the GGA PBEsol give each one's binding energy as the difference of two total energies (ΔSCF), without and with a whole core hole. Its electron leaves the cell, the valence electrons relax, and the atoms and the other core electrons are held. The hole has no spin, and there is no spin–orbit coupling. Such an energy holds a constant of the PAW file, so only its shift is given, from a reference in the same supercell. Our own code aligns each cell with the perfect one by its far atoms' core levels, and takes out the potential of a charged defect's images, as Kumagai and Oba's point charges (Phys. Rev. B 89, 195205) in the crystal's calculated static permittivity. Bader charges are from critic2, with the smooth valence density summed in the whole density's basins, so they can differ from all-electron ones. The warm-ups start from neutral atoms' density, which in a charged cell draws a harmless warning from VASP's mixer (BRMIX).", "definitions": "A positive shift is to a higher binding energy. It's that between two peaks of one sample, with one Fermi level, in the limit of few defects. A defect that moves the Fermi level also moves all the peaks together, which isn't counted. A charged defect's own potential is counted, with no screening by free carriers or by a nearby defect of the other sign. The initial-state part is from the Kohn–Sham core level in the ground state, and the screening part is the rest, which is negative where the electrons screen the hole better than at the reference. The final state is the one that an SCF with a closed shell reached, and there are no satellites, widths or intensities. Few atoms lie beside a dilute defect, so a shift doesn't show that its peak could be seen. A small v is a vacancy.", "lab_check": "This method missed its lab check, whose mark was a mean miss of 25%. On 36 shifts of a host's atom with one or two known bonds changed, r²SCAN's mean miss was 0.63 eV, or 56% of the measured shifts' mean size (59% in HSE06 and 52% in PBEsol). Of the 34 that were measured at 0.3 eV or more, it gave 33 the right sign and 1 almost no shift, but it gave the smaller shift of Si–H in silicon the wrong sign. All are lines of O, C, Si, Ge or As, so no metal's line was checked, and none was measured at a lone defect in a bulk crystal. They are of the same bond at a surface, at an interface or in a film, where its strain, screening and charge differ. Our shift was too large in 13 of the 14 where our defect was charged (mostly O–H), and too small in 15 of the 22 where it was neutral. On 6 shifts between two forms of a guest, mostly in heavily doped or implanted samples, r²SCAN's mean miss was 2.55 eV (89%), with every sign right. Most of that miss is from two shifts in SiO₂ between forms of opposite charge, which it made about 2.5 times too large.", "known_error": "In our tests in r²SCAN, a cell about twice as large moved 35 shifts at 16 charged defects by a mean 0.02 eV (1.5% of their mean size) and at most 0.08, and 12 shifts at 6 neutral ones by a mean 0.04 eV (6%) and at most 0.15, at a deep defect in silicon. A cutoff of 600 eV with harder PAW files for the light elements moved 20 shifts by a mean 0.01 eV (0.7%). Like atoms' core levels in the perfect cells differ by up to 0.04 eV, and mostly by under 0.01, so a shift of under 0.1 eV means little. Searching 61 defects again, with three times the random moves, found a lower state at 7 of their 183 stable charges (4%).", "notes": ["In our tests on a few gas molecules, this PAW file for Hf, with its frozen core, made Hf 4f shifts from the HfO₂ molecule's line about 0.3 eV (19%) larger than all-electron ΔSCF's in PySCF."], "lines": [{"line": "Hf 4f", "atom": "Hf2", "which": "the defect's own Hf", "neighbours_in_r²SCAN": "6 O at 2.04 to 2.23 Å", "Bader_charge_in_r²SCAN_e": 2.55, "against": "the line of Hf_La(+1) in the same crystal", "shift_eV": {"r²SCAN": -0.15, "HSE06": -0.15, "PBEsol": -0.14}, "agreement_between_methods": "The three methods agree on the sign. They span 0.01 eV, or 7% of their mean size.", "parts_in_r²SCAN_eV": {"initial_state": -0.15, "screening": 0.0}, "alignment_and_images_included_in_r²SCAN_eV": -0.28, "reference_sites_in_r²SCAN": [{"neighbours": "6 O at 2.11 to 2.17 Å", "Bader_charge_e": 2.59}]}, {"line": "O 1s", "atom": "O1", "which": "part of the defect itself, on no site of O's own or sharing one", "neighbours_in_r²SCAN": "1 O at 1.49 Å, 1 Hf at 2.23 Å and 2 La at 2.50 to 2.58 Å", "Bader_charge_in_r²SCAN_e": -0.77, "against": "the mean line of O's sites in the perfect crystal", "shift_eV": {"r²SCAN": 3.13, "HSE06": 3.29, "PBEsol": 2.94}, "agreement_between_methods": "The three methods agree on the sign. They span 0.35 eV, or 11% of their mean size.", "parts_in_r²SCAN_eV": {"initial_state": 2.71, "screening": 0.42}, "alignment_and_images_included_in_r²SCAN_eV": -0.24, "reference_sites_in_r²SCAN": [{"share": 0.33, "neighbours": "6 La at 2.73 Å", "Bader_charge_e": -1.44, "shift_from_the_mean_eV": -0.26}, {"share": 0.67, "neighbours": "4 La at 2.37 to 2.45 Å", "Bader_charge_e": -1.36, "shift_from_the_mean_eV": 0.13}]}, {"line": "O 1s", "atom": "O10", "which": "of the O at and around the defect, the one with the largest negative initial-state shift, which is on or near a site of its own, 2.5 Å from the nearest part of the defect", "neighbours_in_r²SCAN": "3 La at 2.28 to 2.32 Å", "Bader_charge_in_r²SCAN_e": -1.33, "against": "the line of O on the same kind of site in the perfect crystal", "shift_eV": {"r²SCAN": -0.43, "HSE06": -0.47, "PBEsol": -0.44}, "shift_from_the_mean_line_of_all_its_sites_eV": {"r²SCAN": -0.3, "HSE06": -0.34, "PBEsol": -0.31}, "agreement_between_methods": "The three methods agree on the sign. They span 0.04 eV, or 9% of their mean size.", "parts_in_r²SCAN_eV": {"initial_state": -0.39, "screening": -0.04}, "alignment_and_images_included_in_r²SCAN_eV": -0.24, "reference_sites_in_r²SCAN": [{"share": 0.33, "neighbours": "6 La at 2.73 Å", "Bader_charge_e": -1.44, "shift_from_the_mean_eV": -0.26}, {"is_this_atom's": true, "share": 0.67, "neighbours": "4 La at 2.37 to 2.45 Å", "Bader_charge_e": -1.36, "shift_from_the_mean_eV": 0.13}]}], "structure_in_r²SCAN": {"shape": "One O lies between the sites, with 1 O at 1.49 Å, 1 Hf at 2.23 Å and 2 La at 2.50 to 2.58 Å. One Hf lies 0.43 Å from a 7-fold site of La, with 6 O at 2.04 to 2.23 Å. A 4-fold site of O is empty, 1.89 Å from the O and 2.74 Å from the Hf. A 7-fold site of La is empty, 3.64 Å from the O and 4.18 Å from the Hf. The two empty sites are 2.37 Å apart. Those two atoms are 2.23 Å apart. Of the host's other atoms, these have drawn together: O–La from 3.68 to 2.73 Å. The empty site of O is of kind 2 of 2, which has 4 La at 2.37 to 2.45 Å in the perfect crystal.", "largest_force_eV_per_Å": 0.04, "triplet_above_the_closed_shell_at_this_structure_and_k_point_eV": 3.38, "nearest_and_most_shifted_atoms": {"columns": "atom, x, y and z (Å from the defect's middle), Bader charge (e), and initial-state shift (eV; Hf 4f, La 3d and O 1s) from its own site in the perfect crystal, or for one of the defect's own atoms from its reference", "rows": ["O1 0.390 -1.250 0.686 -0.77 +2.71", "Hf2 -1.728 -1.107 -0.010 +2.55 -0.15", "O3 0.758 -2.380 1.589 -0.77 +2.81", "O4 -3.348 -0.113 -0.744 -1.34 +0.28", "O5 -1.582 0.556 1.217 -1.37 +0.11", "O6 -3.070 -2.049 1.283 -1.39 +0.52", "O7 -1.141 -0.863 -2.039 -1.38 +0.27", "O8 -1.358 -3.143 -0.575 -1.37 +0.10", "La9 2.816 -1.121 0.078 +2.08 -0.03", "O10 2.750 3.519 -0.769 -1.33 -0.39", "O11 -1.442 3.519 -0.719 -1.33 -0.34", "La12 0.673 0.077 2.883 +2.14 +0.18", "La13 0.638 0.045 -3.305 +2.07 +0.10", "O14 2.500 -0.967 -2.304 -1.38 +0.11", "O15 2.864 0.920 1.535 -1.41 -0.23", "O16 0.659 4.941 1.643 -1.41 -0.25", "O17 0.669 2.341 -3.295 -1.36 -0.28"]}, "references": {"Hf_La(+1)": "One O lies between the sites, with 4 La at 2.30 to 2.57 Å and 3 O at 2.85 to 2.87 Å. One Hf lies on a 7-fold site of La, with 6 O at 2.11 to 2.17 Å. A 4-fold site of O is empty, 1.06 Å from the O and 2.64 Å from the Hf. Those two atoms are 3.70 Å apart. The empty site of O is of kind 2 of 2, which has 4 La at 2.37 to 2.45 Å in the perfect crystal."}, "primitive_cell_Å": ["3.9352 0.0000 0.0000", "-1.9676 3.4080 0.0000", "0.0000 0.0000 6.1270"], "supercell_matrix": [[2, 4, 0], [2, -2, 0], [-1, -2, -2]], "nearest_image_Å": 13.6}, "run_times": ["r²SCAN relaxation in VASP, with core levels and a triplet's single point, 2 runs (119 to 120 atoms): 2,296 to 3,326 s each on 16 vCPUs (AMD EPYC, Intel Xeon).", "r²SCAN relaxation of the perfect cell in VASP, with core levels (120 atoms): 1,021 s on 16 vCPUs (AMD EPYC).", "r²SCAN single point in VASP, and its Bader charges in critic2, 3 runs (119 to 120 atoms): 481 to 661 s each on 16 vCPUs (AMD EPYC, Intel Xeon).", "r²SCAN single points without a core hole and with each, in VASP, from a semilocal warm-up, 3 runs (119 to 120 atoms): 1,799 to 2,986 s each on 16 vCPUs (AMD EPYC, Intel Xeon).", "HSE06 single point without a core hole, in VASP, from a semilocal warm-up, 3 runs (119 to 120 atoms): 1,534 to 1,659 s each on 16 vCPUs (Intel Xeon).", "HSE06 single point with a core hole, in VASP, from a semilocal warm-up, 6 runs (119 to 120 atoms): 1,027 to 1,936 s each on 16 vCPUs (AMD EPYC, Intel Xeon).", "PBEsol single points without a core hole and with each, in VASP, from a semilocal warm-up, 3 runs (119 to 120 atoms): 527 to 1,373 s each on 16 vCPUs (AMD EPYC).", "PBEsol single point without a core hole, in VASP, from a semilocal warm-up (120 atoms): 292 s on 16 vCPUs (AMD EPYC)."]}